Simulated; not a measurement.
{"formula": "FeIn2Se4", "space_group": "I-4", "property": "band gap", "method": {"name": "HSE06, without phonons or spin–orbit coupling", "program": "dft", "known_error": "In our tests on 44 magnetic insulators of 3d metals, HSE06 missed the measured gap, mostly an edge of absorption, by 0.7 eV on average, and was usually too wide."}, "notes": ["Whether the gap is direct is judged in the zone of the magnetic cell, which is twice as large as the crystal's primitive cell and folds its bands.", "HSE06 can open a false gap in a magnetic chalcogenide, pnictide or intermetallic compound of V, Cr, Fe, Co or Ni that is really a metal, or make a real gap far too wide: in one of our tests three times the measured one.", "HSE06 with spin–orbit coupling isn't set up here for magnets.", "Spin–orbit coupling, which is left out, may change this gap.", "The remaining notes are on the crystal's structure and ground state.", "r²SCAN+rVV10 can choose the wrong magnetic order, or give one to a crystal that really has none."], "caution": "The crystal's structure or ground state is in some doubt; see the notes after the results.", "values": {"band_gap_eV": 2.11, "gap_type": "indirect", "least_direct_gap_eV": 2.14, "band_gap_with_spin_orbit_eV": null}, "structure": {"cell": {"a": 5.754, "c": 11.403}, "sites": [["Fe", "2a", 0, 0, 0], ["In", "2b", 0, 0, 0.5], ["In", "2c", 0, 0.5, 0.25], ["Se", "8g", 0.2161, 0.2607, 0.8695]], "relaxed_in": "r²SCAN+rVV10", "starting_structure": "a calculated one from the Open Quantum Materials Database"}, "ground_state": {"method": "r²SCAN+rVV10", "program": "dft", "energy_above_hull_meV_per_atom": 23, "band_gap_eV": 0.54, "magnetic_order": "antiferromagnetic"}, "notes_on_the_results": {"notes": ["The remaining notes are on the crystal's structure and ground state.", "In its magnetic order, a distortion strains the crystal by up to 0.8% and shifts atoms by up to 0.02 Å, which is averaged out in the structure that is given."]}, "run_times": {"this_property": ["HSE06 single point with band energies (14 atoms, 24 k-points, bands at 5 k-points, spin-polarised): 60 s on 16 vCPUs (AMD EPYC)."]}}